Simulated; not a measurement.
{"formula": "PdCu6Sn", "space_group": "P-6m2", "property": "orbital make-up of the electronic states", "method": {"name": "r²SCAN, with Löwdin's projections of the states", "program": "our DFT code", "known_error": "In our tests on 61 crystals, our DFT code and VASP agreed within 0.05 eV on a centre and 1 point on a share nine times in ten, but another choice of orbitals often changes a share by 10 to 60% of itself, and typically moves a centre by 0.1 eV, or by 0.3 for an early metal's d and 0.7 for a metal's p."}, "notes": ["Our DFT code projects the states on free atoms' orbitals, made orthogonal by Löwdin's method, and our own script averages over energy, so counts and shares are approximate.", "A shell's centre is the mean energy of the middle 80% of its filled states, over all its element's atoms, and its marks are the means around their 10% and 90% points. Its count includes its share of the bonds, so a formally empty shell has one too.", "Energies are from the Fermi level, and states are counted down to −12 eV, or −17 for Sn 5s and Sn 5p. A shell may have gaps between its marks, so its centre is a mean and needn't be a level. Weight in a distant band can pull a mark far out, and the centre too.", "Densities of states are of both spins, and are converged to about 5%, except beside narrow peaks and in dips. Those at the Fermi level are averaged over about 0.1 eV, so beside a steep edge they take in its tail.", "These states are calculated without spin–orbit coupling, which would split Sn 5p."], "caution": "Some of these results are doubtful; see the notes after them.", "structure": {"cell": {"a": 5.315, "c": 4.29}, "sites": [["Pd", "1a", 0, 0, 0], ["Cu", "3j", 0.5088, 0.4912, 0], ["Cu", "3k", 0.8294, 0.1706, 0.5], ["Sn", "1d", "1/3", "2/3", 0.5]], "relaxed_in": "r²SCAN", "starting_structure": "a calculated one from the Alexandria database"}, "values": {"filled_shells": {"Pd 4d": {"electrons_per_atom": 9.5, "centre_eV": -2.87, "lower_mark_eV": -4.9, "upper_mark_eV": -1.2}, "Cu 3d": {"electrons_per_atom": 9.8, "centre_eV": -3.06, "lower_mark_eV": -4.5, "upper_mark_eV": -1.8}, "Sn 5s": {"electrons_per_atom": 1.5, "centre_eV": -8.18, "lower_mark_eV": -10.4, "upper_mark_eV": -1.3}, "Sn 5p": {"electrons_per_atom": 3.3, "centre_eV": -4.33, "lower_mark_eV": -7.0, "upper_mark_eV": -0.8}}, "states_at_the_fermi_level_per_eV_per_atom": 0.26, "mean_states_per_eV_per_atom_in_ranges_from_the_fermi_level": {"−1.5 to 0 eV": 0.55, "−0.3 to 0 eV": 0.34, "0 to 0.3 eV": 0.25, "0 to 1.5 eV": 0.27}, "shares_at_the_fermi_level_percent": {"Cu 3d": 25, "Sn 5p": 19, "Pd 4d": 12, "Sn 5s": 3, "the rest": 41}, "states_at_the_fermi_level_per_eV_per_atom_of_its_element": {"Pd 4d": 0.25, "Cu 3d": 0.087, "Sn 5s": 0.07, "Sn 5p": 0.4}}, "ground_state": {"method": "r²SCAN", "program": "our DFT code", "energy_above_hull_meV_per_atom": 96, "magnetic_order": "none"}, "notes_on_the_results": {"notes": ["Within 1.5 eV of the Fermi level the density of states, per eV and atom and averaged over about 0.1 eV, is highest (1.58) at the lower end of that range. Within 1.5 eV of the Fermi level it is lowest (0.24) at the upper end of that range.", "The rest of the states lies in shells that aren't named, such as most elements' outer s, or in no orbital, as between the atoms. At the Fermi level it is so large that the named shells are a poor description. Most metals' empty p shells aren't projected on, so their neighbours' counts and shares take in part of that weight."]}, "run_times": {"this_property": ["Our DFT code, r²SCAN single point with density of states (8 atoms, 8×8×8 k-mesh, 2,940-point k-mesh for the density of states): 62 s on 4 vCPUs (AMD EPYC)."]}}